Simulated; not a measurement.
{"formula": "Hf2RhIr", "space_group": "Cmcm", "property": "Bader charges", "method": {"name": "r²SCAN, with Bader's analysis of the density", "program": "our DFT code", "known_error": "In our tests on over 100 crystals, our DFT code's and VASP's mean charges of an element differed by 0.01 e in the median, and by about 0.3 e at most, in perchlorates, where our DFT code's match a calculation with all the electrons."}, "notes": ["Sites are numbered by element in the order of the structure's list, and are given only where an element's atoms differ by 0.05 e or more.", "A Bader charge is not an oxidation state: in a salt it's usually smaller, and in an alloy it also counts how the atoms share the space.", "Our own script averages the atoms' charges, and gives any maximum of the density on a bond between two like atoms of a non-metal or metalloid to those atoms.", "Electrons between the atoms, as in an electride, count as an atom's unless the density has a maximum there.", "The values leave out spin–orbit coupling."], "structure": {"cell": {"a": 3.345, "b": 19.7, "c": 4.317}, "sites": [["Hf", "4c", 0, 0.0611, 0.25], ["Hf", "4c", 0, 0.8044, 0.25], ["Rh", "4c", 0, 0.4443, 0.25], ["Ir", "4c", 0, 0.6676, 0.25]], "relaxed_in": "r²SCAN", "starting_structure": "a calculated one from the Open Quantum Materials Database"}, "values": {"mean_charges_e": {"Hf": 1.74, "Rh": -1.36, "Ir": -2.12}, "charges_of_unlike_sites_e": {"Hf1": 1.71, "Hf2": 1.78}, "mean_basin_volumes_Å3": {"Hf": 12.9, "Rh": 20.4, "Ir": 24.8}}, "ground_state": {"method": "r²SCAN", "program": "our DFT code", "energy_above_hull_meV_per_atom": 0, "magnetic_order": "none"}, "run_times": {"this_property": ["Our DFT code, r²SCAN single point with Bader charges (8 atoms, 640 k-points): 46 s on 4 vCPUs (AMD EPYC)."]}}